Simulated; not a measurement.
{"material": "amorphous Zn₅₃Sn₃₉Ga₈ oxide", "family": "amorphous oxide semiconductors", "design": {"base": "Zn", "second": "Ga", "second_percent": 8, "third": "Sn", "third_percent": 39, "fourth": null, "fourth_percent": 0}, "nominal_atomic_percent": {"Ga": 3.29, "O": 58.85, "Sn": 16.05, "Zn": 21.81}, "method": "One cell of this glass, which learned potentials quenched from the melt and DFT then relaxed. One cell's values scatter about the glass's. Springs kept the hot anions from pairing. So fast a quench leaves more disorder than a real glass has, and the composition may really crystallise or unmix. VASP then calculated the cells in r²SCAN+rVV10 at one k-point, without spin. A cell counts as relaxed if no force is over 0.15 eV/Å. A learned potential proposes how the ions follow a strain or a field, and directions in which it slides are pinned. That can leave one cell's modulus a fifth too high. The moduli are Voigt's averages, an upper bound. Neighbours are counted within 1.32 times the cation's usual distance to its three nearest anions, and their means are over the cations. The mean bond length averages each kind of bond's median. The formation energy is from the elements' crystals and molecules, whose runs had their own cutoff and k-meshes, with no correction. The electrons' responses are plain r²SCAN's. ε∞ is from our DFT code, by perturbation theory on a 3×3×3 mesh, with the cells as VASP had relaxed them. The ions' part of κ is VASP's, with Born charges from a finite field at one k-point. The spectrum is VASP's, of independent electrons on a 3×3×3 mesh, with the empty bands raised by HSE06's shift. Tauc's line is fitted where α is 30,000 to 200,000 per cm, and no gap is given where it ends well below the cells' lowest transitions. The index is at 633 nm, from our DFT code's ε∞, with that spectrum's dispersion.", "check_against_measurements": {"summary": "Against measurements on dense films and bulk glasses of oxides and oxynitrides, this method's mean error, and its root-mean-square error in a change, were: density 1% low and 5% (45 cases); Young's modulus 18% low and 21% (29 cases); index 1% high and 3% (34 cases); dielectric constant κ 3% low and 37% (76 cases); Tauc gap 13% low and 23% (31 cases, and 1 with no value). Over amorphous materials of all sorts, they were 1% high and 2% for 50 bond lengths, and 1% high and 13% for 53 coordination numbers. No formation energy or thermal conductivity was compared. Those cases had ε∞ from VASP's finite field at one k-point, so the index and κ with our DFT code's ε∞ haven't been compared with measurements.", "properties": {"density": {"bar": "met", "least_change_taken_as_resolved": "12%"}, "Young's modulus": {"bar": "missed, with an error in a change of 21% (23% among films), against a bar of 11% and 64% for predicting no change", "least_change_taken_as_resolved": "26%"}, "refractive index": {"bar": "missed, with an error in a change of 4.1% among films, against a bar of 3.5% and 19% for predicting no change", "least_change_taken_as_resolved": "7%"}, "dielectric constant κ": {"bar": "missed, with an error in a change of 37% (45% among films), against a bar of 15% and 90% for predicting no change", "least_change_taken_as_resolved": "57%"}, "mean bond length": {"bar": "missed, with an error in a change of 2.7% among films, against a bar of 2% and 22% for predicting no change", "least_change_taken_as_resolved": "4%"}, "mean coordination number": {"bar": "missed, with an error in a change of 13% (15% among films), against a bar of 10% and 69% for predicting no change", "least_change_taken_as_resolved": "17%"}}}, "atoms_in_the_cell": {"Ga": 2, "O": 59, "Sn": 17, "Zn": 22}, "density_g_per_cm3": 6.197, "youngs_modulus_gpa": 104.029, "mean_coordination": 5.146, "mean_bond_length_angstrom": 2.045, "formation_energy_ev_per_atom": -1.688, "static_dielectric_constant": 17.309, "refractive_index": 2.125, "bulk_modulus_gpa": 107.196, "shear_modulus_gpa": 38.867, "electronic_dielectric_constant": 4.265, "hse06_gap_between_levels_at_gamma_ev": 2.159, "failures": [], "structure_from_the_learned_potential": {"cubic_cell_side_angstrom": 10.695, "positions_angstrom": {"Ga": [[1.345, 2.46, 3.858], [2.66, 10.197, 8.845]], "O": [[5.228, 3.573, 7.497], [1.084, 10.497, 1.475], [5.412, 7.374, 1.316], [5.779, 5.032, 4.452], [8.655, 7.43, 5.016], [8.384, 5.818, 9.456], [10.662, 2.569, 7.604], [5.647, 6.073, 9.495], [3.671, 5.894, 6.696], [8.589, 3.794, 4.049], [7.872, 10.407, 4.886], [5.524, 2.318, 4.61], [2.322, 4.094, 8.451], [4.086, 1.199, 1.966], [5.412, 4.28, 1.892], [0.061, 2.117, 2.464], [9.273, 4.923, 6.644], [6.734, 5.908, 7.068], [1.371, 8.598, 8.59], [8.85, 7.465, 1.715], [0.929, 0.411, 9.437], [2.836, 3.057, 6.04], [8.025, 4.694, 1.17], [5.95, 0.696, 7.529], [7.761, 1.958, 2.381], [6.143, 0.718, 10.297], [0.336, 5.995, 9.894], [8.614, 9.956, 2.261], [8.773, 0.165, 9.114], [2.164, 0.887, 4.285], [0.914, 6.33, 6.83], [9.474, 2.244, 0.177], [2.265, 8.699, 5.614], [2.035, 0.314, 7.065], [3.11, 9.124, 10.555], [9.147, 7.912, 8.089], [7.298, 3.06, 9.213], [0.61, 3.887, 4.832], [6.252, 7.625, 3.815], [3.496, 1.26, 8.909], [5.089, 10.472, 5.084], [10.214, 9.863, 6.724], [10.601, 4.855, 1.684], [1.973, 2.792, 0.274], [3.859, 8.937, 7.995], [7.936, 2.417, 6.52], [6.662, 8.534, 9.945], [1.173, 7.7, 1.797], [2.582, 3.572, 2.953], [10.289, 1.337, 4.897], [3.064, 6.697, 9.16], [0.299, 9.259, 3.85], [3.417, 9.217, 2.99], [0.832, 6.408, 4.009], [4.664, 3.616, 10.12], [6.799, 8.818, 7.255], [3.3, 6.405, 3.45], [2.511, 5.74, 0.781], [10.431, 8.572, 10.546]], "Sn": [[2.535, 7.51, 7.262], [0.925, 10.483, 5.459], [0.606, 1.446, 0.517], [10.367, 9.085, 1.827], [1.716, 5.305, 2.575], [5.152, 6.069, 2.795], [2.0, 8.052, 3.726], [5.412, 2.072, 8.992], [6.657, 1.074, 5.691], [10.258, 9.584, 8.74], [9.225, 3.397, 2.165], [9.686, 3.129, 5.774], [2.03, 2.205, 7.725], [7.206, 7.193, 8.492], [1.699, 7.526, 10.494], [9.403, 6.01, 0.457], [4.19, 5.022, 8.531]], "Zn": [[6.431, 4.509, 0.001], [7.62, 1.306, 0.572], [3.793, 2.975, 1.273], [5.066, 9.632, 6.806], [6.582, 3.432, 3.36], [4.606, 3.854, 5.614], [1.903, 4.766, 6.18], [5.033, 9.027, 3.869], [1.621, 4.488, 10.221], [10.068, 6.085, 8.092], [8.562, 8.94, 6.308], [3.16, 10.344, 1.413], [7.345, 4.146, 7.544], [7.155, 8.116, 1.058], [8.0, 8.648, 3.667], [4.052, 1.081, 3.876], [10.139, 6.223, 5.317], [8.971, 0.753, 3.543], [6.967, 10.195, 8.92], [4.682, 7.807, 10.198], [7.042, 6.324, 5.259], [9.077, 2.101, 8.804]]}}, "structure_relaxed_by_dft": {"cubic_cell_side_angstrom": 10.675, "positions_angstrom": {"Ga": [[1.347, 2.444, 3.871], [2.663, 10.174, 8.834]], "O": [[5.214, 3.56, 7.473], [1.075, 10.475, 1.468], [5.421, 7.392, 1.331], [5.78, 5.021, 4.439], [8.652, 7.424, 5.016], [8.352, 5.812, 9.465], [10.641, 2.552, 7.588], [5.624, 6.082, 9.482], [3.653, 5.878, 6.661], [8.586, 3.775, 4.04], [7.873, 10.383, 4.869], [5.516, 2.317, 4.587], [2.319, 4.083, 8.417], [4.086, 1.199, 1.951], [5.398, 4.282, 1.873], [0.07, 2.109, 2.462], [9.233, 4.909, 6.648], [6.698, 5.909, 7.062], [1.363, 8.585, 8.58], [8.844, 7.452, 1.752], [0.928, 0.424, 9.418], [2.83, 3.017, 6.006], [8.003, 4.7, 1.198], [5.931, 0.699, 7.502], [7.745, 1.941, 2.37], [6.135, 0.708, 10.273], [0.327, 5.989, 9.89], [8.57, 9.958, 2.207], [8.751, 0.169, 9.154], [2.16, 0.85, 4.258], [0.897, 6.326, 6.825], [9.462, 2.256, 0.181], [2.243, 8.676, 5.599], [2.042, 0.302, 7.045], [3.105, 9.101, 10.538], [9.126, 7.899, 8.093], [7.289, 3.068, 9.187], [0.611, 3.891, 4.834], [6.253, 7.615, 3.821], [3.501, 1.255, 8.892], [5.088, 10.447, 5.053], [10.186, 9.87, 6.731], [10.582, 4.84, 1.69], [1.977, 2.794, 0.27], [3.859, 8.902, 7.978], [7.918, 2.4, 6.504], [6.659, 8.53, 9.938], [1.163, 7.685, 1.791], [2.598, 3.549, 2.957], [10.283, 1.339, 4.895], [3.034, 6.664, 9.136], [0.273, 9.233, 3.845], [3.396, 9.184, 2.959], [0.834, 6.384, 4.003], [4.652, 3.615, 10.093], [6.777, 8.802, 7.241], [3.301, 6.387, 3.446], [2.516, 5.734, 0.788], [10.397, 8.556, 10.533]], "Sn": [[2.519, 7.496, 7.247], [0.92, 10.453, 5.449], [0.612, 1.452, 0.517], [10.339, 9.07, 1.827], [1.721, 5.274, 2.576], [5.152, 6.065, 2.789], [1.992, 8.024, 3.71], [5.414, 2.07, 8.979], [6.642, 1.067, 5.664], [10.235, 9.572, 8.738], [9.206, 3.379, 2.151], [9.664, 3.125, 5.766], [2.034, 2.191, 7.709], [7.185, 7.185, 8.488], [1.698, 7.511, 10.479], [9.383, 6.003, 0.479], [4.188, 5.015, 8.508]], "Zn": [[6.431, 4.506, 10.67], [7.653, 1.214, 0.574], [3.804, 2.98, 1.257], [5.044, 9.621, 6.778], [6.572, 3.428, 3.336], [4.597, 3.854, 5.586], [1.899, 4.752, 6.169], [5.024, 9.014, 3.821], [1.618, 4.487, 10.191], [10.036, 6.067, 8.092], [8.549, 8.923, 6.311], [3.15, 10.335, 1.41], [7.33, 4.143, 7.506], [7.164, 8.154, 1.067], [7.987, 8.643, 3.668], [4.042, 1.098, 3.87], [10.125, 6.222, 5.321], [8.964, 0.758, 3.534], [6.945, 10.176, 8.879], [4.679, 7.805, 10.199], [7.025, 6.325, 5.257], [9.055, 2.107, 8.789]]}}, "run_times": ["melt and quench on the learned potential PET-MAD-S 1.6, 6 runs (97 to 102 atoms): 5,207 to 7,100 s each on 4 vCPUs (Intel Xeon).", "r²SCAN response to a field in our DFT code, 4 runs (100 to 102 atoms): 28 to 34 s each on one H100."]}